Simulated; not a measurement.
{"material": "amorphous Al₇₅Si₂₅ oxynitride with 11% N", "family": "silicate glasses and oxynitrides", "design": {"base": "Al", "second": "Si", "second_percent": 25, "third": null, "third_percent": 0, "fourth": null, "fourth_percent": 0, "nitrogen": 11}, "nominal_atomic_percent": {"Al": 29.52, "N": 6.67, "O": 53.96, "Si": 9.84}, "method": "One cell of this glass, which learned potentials quenched from the melt and DFT then relaxed. One cell's values scatter about the glass's. Springs kept the hot anions from pairing. So fast a quench leaves more disorder than a real glass has, and the composition may really crystallise or unmix. VASP then calculated the cells in r²SCAN+rVV10 at one k-point, without spin. A cell counts as relaxed if no force is over 0.15 eV/Å. A learned potential proposes how the ions follow a strain or a field, and directions in which it slides are pinned. That can leave one cell's modulus a fifth too high. The moduli are Voigt's averages, an upper bound. Neighbours are counted within 1.32 times the cation's usual distance to its three nearest anions, and their means are over the cations. The mean bond length averages each kind of bond's median. The formation energy is from the elements' crystals and molecules, whose runs had their own cutoff and k-meshes, with no correction. The electrons' responses are plain r²SCAN's. The spectrum is of independent electrons on a finer mesh, with the empty bands raised by HSE06's shift. Tauc's line is fitted where α is 30,000 to 200,000 per cm, and no gap is given where it ends well below the cells' lowest transitions. The index is at 633 nm, from ε∞ in a finite field, with that spectrum's dispersion.", "check_against_measurements": {"summary": "Against measurements on dense films and bulk glasses of oxides and oxynitrides, this method's mean error, and its root-mean-square error in a change, were: density 1% low and 5% (45 cases); Young's modulus 18% low and 21% (29 cases); index 1% high and 3% (34 cases); dielectric constant κ 3% low and 37% (76 cases); Tauc gap 13% low and 23% (31 cases, and 1 with no value). Over amorphous materials of all sorts, they were 1% high and 2% for 50 bond lengths, and 1% high and 13% for 53 coordination numbers. No formation energy or thermal conductivity was compared.", "properties": {"density": {"bar": "met", "least_change_taken_as_resolved": "12%"}, "Young's modulus": {"bar": "missed, with an error in a change of 21% (23% among films), against a bar of 11% and 64% for predicting no change", "least_change_taken_as_resolved": "26%"}, "refractive index": {"bar": "missed, with an error in a change of 4.1% among films, against a bar of 3.5% and 19% for predicting no change", "least_change_taken_as_resolved": "7%"}, "dielectric constant κ": {"bar": "missed, with an error in a change of 37% (45% among films), against a bar of 15% and 90% for predicting no change", "least_change_taken_as_resolved": "57%"}, "Tauc gap": {"bar": "missed, with an error in a change of 23%, against a bar of 9% and 39% for predicting no change", "least_change_taken_as_resolved": "26%"}, "mean bond length": {"bar": "missed, with an error in a change of 2.7% among films, against a bar of 2% and 22% for predicting no change", "least_change_taken_as_resolved": "4%"}, "mean coordination number": {"bar": "missed, with an error in a change of 13% (15% among films), against a bar of 10% and 69% for predicting no change", "least_change_taken_as_resolved": "17%"}}}, "atoms_in_the_cell": {"Al": 29, "N": 7, "O": 53, "Si": 10}, "density_g_per_cm3": 3.16, "youngs_modulus_gpa": 172.343, "mean_coordination": 4.436, "mean_bond_length_angstrom": 1.793, "formation_energy_ev_per_atom": -2.933, "bulk_modulus_gpa": 124.768, "shear_modulus_gpa": 67.863, "failures": [], "structure_from_the_learned_potential": {"cubic_cell_side_angstrom": 10.182, "positions_angstrom": {"Al": [[0.365, 1.725, 6.056], [8.432, 9.486, 6.493], [7.393, 0.107, 9.023], [8.276, 6.75, 4.884], [5.929, 1.065, 1.989], [3.544, 8.851, 5.081], [5.347, 8.594, 0.444], [4.66, 6.06, 6.442], [8.389, 9.293, 1.474], [6.373, 0.388, 4.99], [2.904, 7.763, 2.321], [5.655, 3.359, 4.511], [9.439, 1.957, 0.431], [7.675, 6.21, 0.216], [6.019, 8.424, 3.189], [4.257, 5.985, 3.68], [4.444, 0.96, 9.444], [1.003, 5.704, 3.947], [8.879, 0.992, 3.858], [2.085, 9.818, 7.752], [2.099, 4.746, 0.416], [1.029, 2.672, 8.584], [4.055, 4.055, 8.375], [9.687, 8.05, 9.057], [1.796, 4.577, 6.224], [1.171, 0.021, 3.219], [4.601, 3.275, 1.558], [2.77, 2.81, 3.958], [2.361, 1.769, 1.321]], "N": [[6.495, 9.417, 1.659], [7.925, 3.753, 6.72], [5.622, 9.664, 9.114], [8.958, 7.621, 0.572], [3.893, 9.984, 6.721], [4.308, 1.477, 0.985], [7.276, 3.871, 3.881]], "O": [[8.508, 0.421, 0.207], [8.053, 10.021, 4.902], [2.535, 6.188, 3.116], [1.767, 4.158, 4.468], [1.886, 1.66, 3.052], [6.536, 9.587, 6.645], [6.413, 2.781, 1.506], [0.145, 6.878, 7.95], [2.978, 2.203, 5.632], [4.033, 7.155, 5.156], [7.347, 7.482, 3.664], [4.857, 4.876, 4.949], [8.95, 1.163, 6.92], [6.907, 1.238, 3.472], [1.256, 6.235, 5.669], [7.008, 1.735, 8.494], [0.538, 5.442, 0.718], [1.282, 1.162, 7.553], [3.257, 6.109, 0.369], [9.382, 2.539, 4.767], [2.945, 0.03, 9.27], [7.158, 6.271, 6.193], [7.823, 5.003, 1.406], [0.424, 0.473, 4.801], [7.809, 5.693, 8.765], [9.324, 2.771, 8.967], [2.755, 3.568, 1.564], [0.99, 2.087, 0.156], [10.099, 6.713, 2.993], [4.897, 7.512, 7.557], [2.44, 8.964, 3.649], [0.718, 3.39, 6.895], [4.241, 2.188, 8.039], [3.249, 5.035, 7.066], [1.708, 0.06, 1.383], [2.331, 3.839, 9.076], [8.488, 9.068, 8.242], [4.942, 5.034, 2.16], [5.553, 1.885, 5.706], [9.355, 7.963, 5.813], [5.57, 4.849, 7.574], [4.877, 4.25, 10.01], [5.125, 9.519, 4.296], [1.038, 8.963, 9.175], [1.406, 7.877, 1.237], [4.665, 7.443, 2.673], [5.9, 6.829, 0.288], [9.325, 5.252, 4.821], [8.93, 2.635, 1.966], [3.602, 8.616, 0.796], [1.7, 8.61, 6.516], [9.539, 10.041, 2.6], [4.451, 2.766, 3.372]], "Si": [[2.125, 9.199, 0.234], [4.13, 1.521, 6.505], [8.483, 3.869, 5.058], [7.641, 3.634, 2.218], [0.122, 6.835, 1.41], [0.586, 7.431, 6.522], [8.255, 2.42, 7.744], [4.766, 5.669, 0.661], [5.23, 9.061, 7.511], [7.173, 5.18, 7.393]]}}, "structure_relaxed_by_dft": {"cubic_cell_side_angstrom": 10.183, "positions_angstrom": {"Al": [[0.361, 1.726, 6.061], [8.43, 9.484, 6.5], [7.395, 0.114, 9.03], [8.287, 6.756, 4.882], [5.93, 1.06, 1.979], [3.55, 8.852, 5.079], [5.337, 8.584, 0.44], [4.646, 6.056, 6.444], [8.39, 9.294, 1.483], [6.383, 0.385, 4.982], [2.902, 7.761, 2.319], [5.652, 3.362, 4.512], [9.448, 1.955, 0.43], [7.668, 6.208, 0.216], [6.019, 8.419, 3.186], [4.254, 5.986, 3.684], [4.444, 0.963, 9.442], [0.998, 5.706, 3.949], [8.885, 0.994, 3.863], [2.081, 9.822, 7.757], [2.093, 4.741, 0.418], [1.025, 2.681, 8.582], [4.059, 4.056, 8.374], [9.684, 8.05, 9.057], [1.791, 4.579, 6.224], [1.177, 0.024, 3.225], [4.603, 3.277, 1.557], [2.772, 2.818, 3.958], [2.359, 1.764, 1.321]], "N": [[6.492, 9.409, 1.649], [7.922, 3.756, 6.719], [5.62, 9.662, 9.112], [8.954, 7.62, 0.575], [3.902, 9.989, 6.718], [4.305, 1.472, 0.989], [7.275, 3.873, 3.879]], "O": [[8.512, 0.424, 0.215], [8.064, 10.033, 4.915], [2.532, 6.193, 3.121], [1.764, 4.159, 4.47], [1.893, 1.662, 3.054], [6.535, 9.578, 6.639], [6.41, 2.779, 1.508], [0.154, 6.876, 7.96], [2.988, 2.215, 5.633], [4.039, 7.158, 5.157], [7.363, 7.499, 3.659], [4.85, 4.874, 4.953], [8.954, 1.164, 6.931], [6.915, 1.222, 3.456], [1.257, 6.235, 5.671], [7.006, 1.739, 8.5], [0.531, 5.438, 0.718], [1.286, 1.168, 7.556], [3.25, 6.105, 0.365], [9.381, 2.536, 4.772], [2.954, 0.018, 9.266], [7.162, 6.275, 6.182], [7.817, 5.005, 1.404], [0.436, 0.477, 4.806], [7.806, 5.701, 8.763], [9.326, 2.777, 8.973], [2.756, 3.563, 1.56], [0.998, 2.079, 0.149], [10.1, 6.721, 2.997], [4.888, 7.506, 7.563], [2.446, 8.968, 3.651], [0.71, 3.393, 6.892], [4.247, 2.187, 8.039], [3.244, 5.03, 7.066], [1.708, 0.058, 1.391], [2.334, 3.836, 9.076], [8.48, 9.069, 8.248], [4.936, 5.032, 2.164], [5.562, 1.884, 5.698], [9.361, 7.966, 5.82], [5.566, 4.854, 7.575], [4.877, 4.247, 10.01], [5.128, 9.518, 4.292], [1.022, 8.979, 9.179], [1.403, 7.874, 1.233], [4.666, 7.439, 2.669], [5.899, 6.828, 0.287], [9.331, 5.255, 4.816], [8.94, 2.641, 1.963], [3.599, 8.607, 0.794], [1.711, 8.611, 6.526], [9.545, 10.044, 2.605], [4.451, 2.768, 3.37]], "Si": [[2.12, 9.199, 0.234], [4.138, 1.522, 6.503], [8.482, 3.872, 5.056], [7.641, 3.634, 2.218], [0.116, 6.835, 1.41], [0.594, 7.432, 6.528], [8.254, 2.427, 7.748], [4.761, 5.669, 0.662], [5.23, 9.056, 7.513], [7.17, 5.186, 7.386]]}}, "run_times": ["melt and quench on the learned potential PET-MAD-S 1.6 (with VASP's single points, to correct its pressure), 6 runs (99 to 104 atoms): 6,031 to 8,947 s each on 4 vCPUs (AMD EPYC).", "r²SCAN+rVV10 relaxation in VASP, 6 runs (99 to 104 atoms): 223 to 362 s each on 16 vCPUs (AMD EPYC, Intel Xeon).", "r²SCAN response to a field in VASP, 4 runs (99 to 104 atoms): 355 to 1,108 s each on 16 vCPUs (AMD EPYC, Intel Xeon).", "r²SCAN+rVV10 force constants in VASP, 4 runs (99 to 104 atoms): 479 to 690 s each on 16 vCPUs (AMD EPYC).", "r²SCAN+rVV10 elastic constants in VASP, 6 runs (99 to 104 atoms): 486 to 830 s each on 16 vCPUs (AMD EPYC, Intel Xeon).", "HSE06 levels in VASP, 4 runs (99 to 104 atoms): 98 to 134 s each on 16 vCPUs (AMD EPYC).", "r²SCAN optical spectrum in VASP, 4 runs (99 to 104 atoms): 293 to 528 s each on 16 vCPUs (AMD EPYC, Intel Xeon)."]}